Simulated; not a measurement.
{"formula": "HgI2Br8", "space_group": "C2/m", "property": "electric field gradients and quadrupole couplings", "method": {"name": "r²SCAN+rVV10", "program": "dft", "known_error": "These runs use's own PAW data, which differ from the ground state's."}, "notes": ["The gradients are for atoms at rest. Vzz is the tensor's principal value of largest size. A coupling is the size of eQVzz/h, for the isotope's tabulated quadrupole moment Q (Stone, IAEA, INDC(NDS)-0833, 2021). A site's number counts its element's sites in the structure's order.", "Spin–orbit coupling is left out, which can move the gradients at and beside Hg and I. In our tests it moved some heavy elements' by next to nothing, and Bi's in Bi₂Se₃ by over half.", "We haven't compared a gradient at Hg with measurement, so the known error doesn't cover it.", "The remaining notes are on the crystal's structure and ground state.", "The gap of a halide in r²SCAN+rVV10 is typically 25 to 35% too narrow, by our tests."], "structure": {"cell": {"a": 14.645, "b": 7.35, "c": 8.576, "beta": 122.38}, "sites": [["Hg", "2a", 0, 0, 0], ["I", "4i", 0.2055, 0, 0.7643], ["Br", "4i", 0.1875, 0, 0.2573], ["Br", "4i", 0.4355, 0, 0.7313], ["Br", "8j", 0.0746, 0.2527, 0.7548]], "relaxed_in": "r²SCAN+rVV10", "starting_structure": "a calculated one from the Alexandria database"}, "values": {"sites": {"Hg": {"Vzz_1e21_V_per_m2": -58.5, "asymmetry": 0.17, "Vzz_axis": "towards a neighbouring Br", "isotope": "201Hg", "quadrupole_coupling_size_MHz": 547, "highest_NQR_line_MHz": 275}, "I": {"Vzz_1e21_V_per_m2": -106, "asymmetry": 0.09, "isotope": "127I", "quadrupole_coupling_size_MHz": 1761, "highest_NQR_line_MHz": 527}, "Br1": {"Vzz_1e21_V_per_m2": 51.9, "asymmetry": 0.17, "isotope": "79Br", "quadrupole_coupling_size_MHz": 387, "highest_NQR_line_MHz": 195}, "Br2": {"Vzz_1e21_V_per_m2": -44.1, "asymmetry": 0.07, "isotope": "79Br", "quadrupole_coupling_size_MHz": 329, "highest_NQR_line_MHz": 165}, "Br3": {"Vzz_1e21_V_per_m2": 102, "asymmetry": 0.08, "isotope": "79Br", "quadrupole_coupling_size_MHz": 759, "highest_NQR_line_MHz": 380}}}, "ground_state": {"method": "r²SCAN+rVV10", "program": "dft", "energy_above_hull_meV_per_atom": 52, "magnetic_order": "none"}, "run_times": {"this_property": ["r²SCAN+rVV10 single point with electric field gradients (11 atoms, 120 k-points): 34 s on 4 vCPUs (Intel Xeon)."]}}